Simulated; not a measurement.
{"formula": "CoTiTaO6", "space_group": "P4_2nm", "property": "spin–orbit splittings at the band edges", "method": {"name": "r²SCAN with spin–orbit coupling", "program": "dft", "known_error": "In our tests on 11 semiconductors with no atom heavier than tellurium, r²SCAN's split-off energies were typically 5% under the measured ones (in Carrier and Wei, arXiv:cond-mat/0403409), while its gaps are usually too narrow, and its spin splittings have had only one test against measurement (Sakano et al., arXiv:1205.3005)."}, "notes": ["The bands, and so the gap, were made self-consistent with spin–orbit coupling, with no atom moved.", "Coordinates of k are in the reciprocal axes of the conventional cell.", "The remaining notes are on the crystal's structure and ground state.", "In a compound of low-spin Fe, Co or Ni without moments, the gap in r²SCAN+U can be too wide as well as too narrow."], "structure": {"cell": {"a": 4.574, "c": 8.885}, "sites": [["Co", "2a", 0, 0, 0], ["Ti", "2a", 0, 0, 0.3305], ["Ta", "2a", 0, 0, 0.6666], ["O", "4c", 0.1915, 0.1915, 0.1645], ["O", "4c", 0.1957, 0.1957, 0.837], ["O", "4c", 0.201, 0.201, 0.5004]], "relaxed_in": "r²SCAN+U (U = 2.3 eV on Co and 1.4 eV on Ti)", "starting_structure": "a calculated one from the Alexandria database"}, "values": {"r²SCAN_gap_without_the_coupling_eV": 0.92, "r²SCAN_gap_with_the_coupling_eV": 0.92, "valence_top_at": "near k = (0.5, 0.5, 0.12)", "conduction_bottom_at": "Γ", "valence_spin_splitting_meV": 0, "conduction_spin_splitting_meV": 0, "conduction_spin_splitting_coefficient_α_eV_Å": "under 0.05"}, "ground_state": {"method": "r²SCAN+U", "program": "dft", "energy_above_hull_meV_per_atom": 49, "magnetic_order": "none"}, "notes_on_the_results": {"notes": ["Without the coupling, neither edge is a threefold level that lies clear of the other bands, so no split-off energy is given.", "Spins at the valence edge: the band's two branches lie within 1 meV of each other. The edge lies 0.088 Å⁻¹ from M, where time reversal makes them meet, and 3.1 meV higher than the band there. That is more than the splitting, so the edge has been moved by something else, and no linear coefficient describes it.", "Spins at the conduction edge: the band's two branches lie within 1 meV of each other. Near Γ they have no splitting that is linear in k, or one with a coefficient under 0.05 eV Å. The fit gives about 0.047, which is too small to be resolved here."]}, "run_times": {"this_property": ["r²SCAN single point, 2 runs (18 atoms): 19 s (75 k-points) and 31 s (192 k-points) on 4 vCPUs (Intel Xeon).", "r²SCAN single point with band energies (18 atoms, 128 k-points, bands at 72 k-points): 7 s on 16 vCPUs (AMD EPYC).", "r²SCAN single point with band energies (18 atoms, 128 k-points, bands at 6 k-points): 26 s on 4 vCPUs (Intel Xeon).", "r²SCAN+SOC single point with band energies (18 atoms, 72 k-points, with a search for the band edges over many further k-points): 44 s on 16 vCPUs (AMD EPYC).", "Together these used 19 vCPU-minutes."]}}